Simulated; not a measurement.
{"formula": "V6P2N", "space_group": "C2/m", "property": "plasma frequency and Fermi velocity", "method": {"name": "r²SCAN", "program": "The DFT code and BoltzTraP2 26.3.1", "known_error": "In our tests on 28 metals, its plasma frequencies missed the measured ones by 13% in the median and were mostly too high, most of all in the magnets Fe and FeSn, at 1.7 and 2.6 times the measured."}, "notes": ["BoltzTraP2 interpolated the bands from 3935 irreducible k-points. The sums over the Fermi surface are at 300 K, without spin–orbit coupling. The plasma frequency is Drude's, unscreened. All electrons are taken to have one mean free path λ, which isn't calculated. Correlations that make electrons heavier are left out."], "values": {"plasma_frequency_eV": 3.33, "rms_fermi_velocity_1e5_m_per_s": 2.97, "resistivity_times_mean_free_path_1e-16_ohm_m2": 13.9, "lowest_plasma_frequency_eV": 3.01, "highest_plasma_frequency_eV": 3.49, "resistivity_times_mean_free_path_along_best_axis_1e-16_ohm_m2": 12.2, "resistivity_times_mean_free_path_along_worst_axis_1e-16_ohm_m2": 17.0}, "structure": {"cell": {"a": 9.57, "b": 3.109, "c": 7.134, "beta": 90.58}, "sites": [["V", "4i", 0.0417, 0, 0.7215], ["V", "4i", 0.3539, 0, 0.5623], ["V", "4i", 0.3731, 0, 0.9515], ["P", "4i", 0.2599, 0, 0.2464], ["N", "2a", 0, 0, 0]], "relaxed_in": "r²SCAN", "starting_structure": "a calculated one from the Alexandria database"}, "ground_state": {"method": "r²SCAN", "program": "dft", "energy_above_hull_meV_per_atom": 33, "magnetic_order": "none"}, "notes_on_the_results": {"notes": ["The plasma frequency is 3.49 eV at 8° from [10−1], 3.47 along b and 3.01 at 9° from [101], with a root mean square of 3.33. On their own k-mesh, these sums have 0.57 states per eV and atom at the Fermi level.", "The resistivity times λ is 12.2 × 10⁻¹⁶ Ω m² along b, 13.3 at 4° from [10−1] and 17.0 at 12° from [101], with a harmonic mean of 13.9."]}, "run_times": {"this_property": ["r²SCAN single point with band energies, 9 runs (9 atoms, 432 k-points): from 10 s (bands at 208 k-points) to 25 s (bands at 1,311 k-points) on 16 vCPUs (AMD EPYC), summing to 2.2 min.", "BoltzTraP2, band interpolation and Boltzmann transport, 3 runs (9 atoms, 7 bands): from 5 s (208 irreducible k-points) to 16 s (1,366 irreducible k-points) on 4 vCPUs (AMD EPYC), summing to 27 s.", "BoltzTraP2, band interpolation and Boltzmann transport (9 atoms, 7 bands, 3,935 irreducible k-points): 55 s on 32 vCPUs (AMD EPYC).", "Together these used 67 vCPU-minutes."]}}